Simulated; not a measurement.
{"formula": "Fe2Co3Ge", "space_group": "P-3m1", "property": "relaxed structure and formation energy", "method": {"name": "r²SCAN", "program": "dft", "known_error": "On magnetic metals in our tests, it missed measured formation enthalpies by 0.08 eV per atom and volumes by 2% on average. Its competing phases and elements may have used one too. Put on one zero, their energies agreed within 0.13 meV per atom in nine of ten, but about one magnetic run in fifty ended in another state."}, "notes": ["A learned potential took the relaxation's first steps, and DFT finished it. No distortion of lower symmetry was looked for, except any that an order of spins or orbitals brings, so the crystal may be unstable against one.", "The hull is built from a list of measured and predicted phases of these elements, in the same method. Most of those were relaxed by a learned potential and then loosely by DFT, which in a few left the potential's cell as it was.", "In our tests the cohesive energies of 22 transition metals missed by 0.4 eV per atom on average, and a compound carries its elements' errors in proportion.", "The states at the Fermi level are averaged over about 0.1 eV.", "A label such as Fe1 counts that element's sites, in the structure's order.", "The formation energy is relative to ferromagnetic bcc Fe, ferromagnetic fcc Co (lower in r²SCAN than its usual form) and diamond Ge.", "Our list of phases has no other structure of this formula, so none was compared.", "r²SCAN puts the magnetic metals Cr, Fe and Co too low in energy beside many of their compounds, so one that has been made can seem unstable, most of all where that element is among its competing phases. In our tests, the formation energies of CoSb, Co₂P, Zr₂Co, HfCo₂, FeGe, FeSi and Cr₃Si lay about 0.1 to 0.2 eV per atom above measured ones, but those of Pt's alloys with Cr or Fe (CrPt₃, FePt, FePt₃ and Fe₃Pt) lay about as far below.", "r²SCAN can give a metal moments that are too large, or that the real one lacks, and can choose the wrong order."], "values": {"formation_energy_eV_per_atom": -0.208, "energy_above_hull_meV_per_atom": 2, "cohesive_energy_eV_per_atom": 4.77, "band_gap_eV": 0.0, "states_at_fermi_level_per_eV_per_atom": 0.21, "unenhanced_sommerfeld_coefficient_mJ_per_K2_per_mol_of_atoms": 0.48, "density_g_per_cm3": 8.64, "volume_Å3_per_atom": 11.56, "magnetic_order": "ferromagnetic", "kind_of_order_is_decided_in_this_method": true, "net_moment_μB_per_formula_unit": 10.89, "dimensions_of_bonding": 3, "is_polar": false, "nearest_neighbours_Å": {"Fe–Co": 2.44, "Co–Ge": 2.47}, "neighbours": {"Fe1": "8 Co (2 at 2.45 and 6 at 2.46 Å) and 6 Fe at 2.85 Å", "Fe2": "8 Co (6 at 2.47 and 2 at 2.49 Å) and 6 Ge at 2.85 Å", "Fe3": "8 Co at 2.44 to 2.48 Å, 3 Fe at 2.85 Å and 3 Ge at 2.85 Å", "Co1": "5 Fe (1 at 2.45, 3 at 2.46 and 1 at 2.49 Å), 3 Ge at 2.47 Å and 6 Co (3 at 2.85 and 3 at 2.86 Å)", "Co2": "4 Fe (3 at 2.47 and 1 at 2.48 Å), 4 Ge at 2.47 Å and 6 Co (3 at 2.85 and 3 at 2.86 Å)", "Co3": "7 Fe (1 at 2.44, 3 at 2.46 and 3 at 2.47 Å), 1 Ge at 2.50 Å and 6 Co (3 at 2.82 and 3 at 2.85 Å)", "Ge": "8 Co (7 at 2.47 and 1 at 2.50 Å) and 6 Fe at 2.85 Å"}, "lowest_mixture_of_other_formulas": [{"formula": "Co2FeGe", "space_group": "Fm-3m", "share_of_atoms": 0.667, "formation_energy_eV_per_atom": -0.205, "structure_is_from": "the Materials Project"}, {"formula": "FeCo", "space_group": "Pm-3m", "share_of_atoms": 0.333, "formation_energy_eV_per_atom": -0.219, "structure_is_from": "the Materials Project"}], "energy_above_that_mixture_meV_per_atom": 2}, "structure": {"cell": {"a": 4.025, "c": 9.889}, "sites": [["Fe", "1a", 0, 0, 0], ["Fe", "1b", 0, 0, 0.5], ["Fe", "2d", "1/3", "2/3", 0.1661], ["Co", "2c", 0, 0, 0.2479], ["Co", "2d", "1/3", "2/3", 0.4168], ["Co", "2d", "1/3", "2/3", 0.9195], ["Ge", "2d", "1/3", "2/3", 0.667]], "relaxed_in": "r²SCAN", "before_relaxation": {"source": "a calculated one from the Alexandria database", "space_group": "P-3m1", "cell": {"a": 4.035, "c": 9.937}, "sites": [["Fe", "1a", 0, 0, 0], ["Fe", "1b", 0, 0, 0.5], ["Fe", "2d", "1/3", "2/3", 0.1614], ["Co", "2c", 0, 0, 0.2499], ["Co", "2d", "1/3", "2/3", 0.4165], ["Co", "2d", "1/3", "2/3", 0.9168], ["Ge", "2d", "1/3", "2/3", 0.6667]]}}, "notes_on_the_results": {"notes": ["The relaxed crystal is itself among the listed phases, one from Alexandria."]}, "run_times": {"relaxation_and_ground_state": ["The learned potential PET-OMat, first guess at the structure, which DFT may not use (12 atoms): 9 s on 4 vCPUs (Intel Xeon).", "r²SCAN single point, 15 runs: from 14 s (12 atoms, 400 k-points, spin-polarised, light settings) to 2.3 min (24 atoms, 200 k-points, spin-polarised, light settings) on 4 vCPUs, summing to 10 min.", "r²SCAN single point, 9 runs (spin-polarised): from 14 s to 85 s (both of those: 24 atoms, 200 k-points, light settings) on 16 vCPUs, summing to 4.3 min.", "r²SCAN single point, 2 runs (spin-polarised, light settings): 4 s (24 atoms, 200 k-points) and 5 s (48 atoms, 144 k-points) on one H100 GPU.", "r²SCAN relaxation, 2 runs (spin-polarised): 4 s (12 atoms, 243 k-points, 5 steps) and 5 s (24 atoms, 144 k-points, 6 steps) on one H100 GPU.", "r²SCAN relaxation, 2 runs (12 atoms, 243 k-points, spin-polarised, 5 steps): 24 to 26 s each on 4 vCPUs (Intel Xeon 6975P-C).", "r²SCAN single point, with its SCF unconverged, 23 runs (spin-polarised, light settings): from 2.2 min (12 atoms, 400 k-points) to 25 min (24 atoms, 200 k-points) on 4 vCPUs, summing to 1.7 h.", "r²SCAN single point, with its SCF unconverged, 3 runs (24 atoms, 200 k-points, spin-polarised, light settings): 5.4 to 6.5 min each on 16 vCPUs, summing to 18 min.", "r²SCAN single point, 14 runs (12 atoms, 400 k-points, spin-polarised, light settings): 51 s to 3.0 min each on 16 vCPUs, summing to 20 min.", "r²SCAN single point, 14 runs (spin-polarised, light settings): from 29 s (12 atoms, 400 k-points) to 5.3 min (24 atoms, 200 k-points) on one H100 GPU, summing to 24 min.", "r²SCAN single point, 3 runs (24 atoms, 200 k-points, spin-polarised, light settings): 5.7 to 12 min each on 32 vCPUs, summing to 25 min.", "r²SCAN single point with band energies (12 atoms, 576 k-points, bands at 206 k-points, spin-polarised): 16 s on 16 vCPUs (AMD EPYC).", "r²SCAN single point with band energies (12 atoms, 576 k-points, bands at 20 k-points, spin-polarised): 47 s on 4 vCPUs (Intel Xeon 6975P-C).", "Together these used 32 vCPU-hours and 24 min of an H100."]}}